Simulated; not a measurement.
{"formula": "Ti8CN7", "space_group": "Fm-3m", "property": "vacancy", "of": {"defect": "Ti vacancy", "site": ["Ti", "8c", 0.25, 0.25, 0.25], "charge": 0}, "method": {"name": "r²SCAN supercell, relaxed in a fixed cell", "program": "dft", "known_error": "In 25 pure metals the vacancy's energy was 0.3 eV from the measured one on average and up to 1.1 eV off; no alloy or metallic compound was checked, and of magnetic compounds only two oxides, whose O vacancies were 0.3 and 0.9 eV too high."}, "notes": ["It is in a supercell of 96 atoms that repeats every 10.4 Å.", "In the compound the chemical potential of Ti is at most its element's, and wherever it is lower, the vacancy costs less by as much.", "An element's sites are numbered in the order in which the structure lists them."], "structure": {"cell": {"a": 8.488}, "sites": [["Ti", "8c", 0.25, 0.25, 0.25], ["Ti", "24e", 0.2475, 0, 0], ["C", "4a", 0, 0, 0], ["N", "4b", 0.5, 0.5, 0.5], ["N", "24d", 0, 0.25, 0.25]], "relaxed_in": "r²SCAN", "starting_structure": "an ordered model of a disordered alloy, made by putting other elements into a structure from the Materials Project or the Crystallography Open Database and relaxing it with the learned potential PET-OMat"}, "values": {"formation_energy_with_its_atom_put_in_its_element_eV": 3.22, "the_same_with_no_atom_moved_eV": 4.15, "element_as": "ω-Ti (space group P6/mmm, lower in r²SCAN than its usual form)", "change_of_net_moment_muB": 0.0}, "ground_state": {"method": "r²SCAN", "program": "dft", "energy_above_hull_meV_per_atom": 1, "magnetic_order": "none"}, "notes_on_the_results": {"notes": ["Of the sites that DFT relaxed, the cheapest is Ti1.", "Relaxing moves the nearest atoms: 6 N by 0.08 Å outwards on average.", "A learned potential (PET-OMat) gave DFT its first guesses, and found no other low minimum by pushing the atoms around this vacancy. Also relaxed: Ti2, 0.60 eV higher (its largest move is Ti's 0.10 Å). That comparison is only on the relaxation's coarser k-points."]}, "run_times": {"this_property": ["The learned potential PET-OMat, relaxations of a supercell with a vacancy (95 atoms, 2 defect positions): 33 s on 16 vCPUs (Intel Xeon).", "r²SCAN relaxation in a fixed cell, 3 runs (3×3×3 k-mesh): from 67 s (95 atoms, 5 steps) to 90 s (96 atoms, 5 steps) on 16 vCPUs (AMD EPYC), summing to 4.0 min.", "r²SCAN single point, 7 runs (95 atoms): from 62 s (3×3×3 k-mesh) to 6.2 min (180 k-points) on 16 vCPUs (AMD EPYC), summing to 16 min.", "r²SCAN single point, 2 runs (16 atoms): 16 s (162 k-points) and 64 s (1,080 k-points) on 4 vCPUs (AMD EPYC).", "Together these used 5.6 vCPU-hours.", "Its runs, timed or not, include those on the perfect crystal, but not any shared ones behind its element's energy."]}}